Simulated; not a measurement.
{"formula": "BaPt3GeSb", "space_group": "Cmcm", "property": "relaxed structure and formation energy", "method": {"name": "r²SCAN", "program": "our DFT code", "known_error": "On alloys and other crystals with few anions or none in our tests, it missed measured formation enthalpies by 0.05 eV per atom and volumes by 1.5% on average. Its competing phases and elements may have used any of our builds. Put on one zero, their energies agreed within 0.13 meV per atom in nine of ten, but about one magnetic run in fifty ended in another state."}, "notes": ["A learned potential took the relaxation's first steps, and DFT finished it. No distortion of lower symmetry was looked for, except any that an order of spins or orbitals brings, so the crystal may be unstable against one.", "The values with spin–orbit coupling rest on a further run, with no atom moved. All the others leave it out. In our tests on six compounds, our DFT code and VASP differed by 0.01 eV per atom on average in the coupling's effect on the formation energy.", "The hull is built from a list of measured and predicted phases of these elements, in the same method. Most of those were relaxed by a learned potential and then loosely by DFT, which in a few left the potential's cell as it was.", "In our tests the cohesive energies of 22 transition metals missed by 0.4 eV per atom on average, and a compound carries its elements' errors in proportion.", "The states at the Fermi level are averaged over about 0.1 eV.", "A label such as Pt1 counts that element's sites, in the structure's order.", "Our list of phases has no other structure of this formula, so none was compared."], "structure": {"cell": {"a": 6.879, "b": 13.29, "c": 6.575}, "sites": [["Ba", "4c", 0, 0.2307, 0.25], ["Pt", "4c", 0, 0.7362, 0.25], ["Pt", "8e", 0.2056, 0, 0], ["Ge", "4c", 0, 0.9146, 0.25], ["Sb", "4c", 0, 0.544, 0.25]], "relaxed_in": "r²SCAN", "before_relaxation": {"source": "a calculated one from the Alexandria database", "space_group": "Cmcm", "cell": {"a": 6.886, "b": 13.95, "c": 6.447}, "sites": [["Ba", "4c", 0, 0.2254, 0.25], ["Pt", "4c", 0, 0.7404, 0.25], ["Pt", "8e", 0.2094, 0, 0], ["Ge", "4c", 0, 0.9124, 0.25], ["Sb", "4c", 0, 0.5558, 0.25]]}}, "values": {"formation_energy_eV_per_atom": -0.7, "energy_above_hull_meV_per_atom": 91, "cohesive_energy_eV_per_atom": 4.95, "band_gap_eV": 0.0, "states_at_fermi_level_per_eV_per_atom": 0.37, "unenhanced_sommerfeld_coefficient_mJ_per_K2_per_mol_of_atoms": 0.87, "density_g_per_cm3": 10.13, "volume_Å3_per_atom": 25.04, "magnetic_order": "none", "formation_energy_with_spin_orbit_eV_per_atom": -0.648, "band_gap_with_spin_orbit_eV": 0.0, "states_at_fermi_level_with_spin_orbit_per_eV_per_atom": 0.37, "dimensions_of_bonding": 3, "is_polar": false, "nearest_neighbours_Å": {"Pt–Ge": 2.37, "Pt–Sb": 2.56, "Ba–Pt": 3.32}, "neighbours": {"Ba": "8 Pt (2 at 3.32, 2 at 3.44 and 4 at 3.76 Å), 2 Ge at 3.81 Å and 3 Sb (1 at 4.16 and 2 at 4.24 Å) [3 more Ge at 4.20 to 4.22 Å]", "Pt1": "1 Ge at 2.37 Å, 1 Sb at 2.56 Å (Ge–Pt–Sb 180°) and 4 Ba (2 at 3.32 and 2 at 3.44 Å)", "Pt2": "2 Ge at 2.45 Å, 2 Sb at 2.67 Å, 1 Pt at 2.83 Å and 2 Ba at 3.76 Å [2 more Pt at 3.29 Å]", "Ge": "5 Pt (1 at 2.37 and 4 at 2.45 Å) [distorted square pyramid]", "Sb": "5 Pt (1 at 2.56 and 4 at 2.67 Å), 2 Sb at 3.49 Å, 2 Ge at 3.85 Å and 3 Ba (1 at 4.16 and 2 at 4.24 Å) [2 more Ba at 4.45 Å]"}, "shortest_distances_of_other_pairs_Å": {"Ge–Ge": 4.0}, "lowest_mixture_of_other_formulas": [{"formula": "BaPt2Sb2", "space_group": "C2/m", "share_of_atoms": 0.417, "formation_energy_eV_per_atom": -0.897, "structure_is_from": "our own calculations"}, {"formula": "BaPt5Ge3", "space_group": "Cmcm", "share_of_atoms": 0.375, "formation_energy_eV_per_atom": -0.684, "structure_is_from": "Alexandria"}, {"formula": "BaPt3Ge", "space_group": "P4mm", "share_of_atoms": 0.208, "formation_energy_eV_per_atom": -0.77, "structure_is_from": "our own calculations"}], "energy_above_that_mixture_meV_per_atom": 91}, "notes_on_the_results": {"notes": ["The formation energy is relative to bcc Ba, fcc Pt, diamond Ge and rhombohedral Sb.", "No lower state came from starting with parallel spins."]}, "run_times": {"relaxation_and_ground_state": ["The learned potential PET-MAD, first guess at the structure, which DFT may not use (12 atoms): 8 s on 4 vCPUs (AMD EPYC).", "Our DFT code, r²SCAN single point, 4 runs (12 atoms): from 26 s (120 k-points, light settings) to 52 s (120 k-points, spin-polarised, light settings) on 4 vCPUs (Intel Xeon), summing to 2.5 min.", "Our DFT code, r²SCAN single point (12 atoms, 336 k-points): 9 s on 16 vCPUs (Intel Xeon).", "Our DFT code, r²SCAN relaxation, 3 runs (12 atoms): from 8 s (128 k-points, 2 steps) to 30 s (128 k-points, 11 steps) on 16 vCPUs (Intel Xeon), summing to 60 s.", "Our DFT code, r²SCAN single point with band energies (12 atoms, 144 k-points, bands at 137 k-points): 16 s on 16 vCPUs (Intel Xeon).", "Our DFT code, r²SCAN single point with density of states (12 atoms, 90 k-points, 720-point k-mesh for the density of states): 22 s on 16 vCPUs (Intel Xeon).", "Our DFT code, r²SCAN+SOC single point with density of states (12 atoms, 90 k-points, 720-point k-mesh for the density of states): 44 s on 16 vCPUs (Intel Xeon).", "Together these used 51 vCPU-minutes."]}}